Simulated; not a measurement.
{"formula": "Bi2Rh2O7", "space_group": "Fd-3m", "property": "optical response and colour of a metal", "method": {"name": "r²SCAN", "program": "dft", "known_error": "In our tests on 21 metals, its reflectance near 633 nm missed the measured one by 4 percentage points in the median, but by 19 to 28 in copper, TiN and AuAl₂, and in an earlier test by 38 in VN."}, "notes": ["The spectrum is that of independent particles, without local fields or spin–orbit coupling. The free electrons' damping isn't calculated, but taken as 0.1 eV. The transitions between bands are smeared by 0.1 eV, and their lifetimes, which would smooth peaks and dips, are left out.", "A reflectance is a flat surface's at normal incidence, and the colour is that of its mirror reflection in daylight. They and ε are means over polarisations. The film is free-standing and has that mean ε, and the sunlight is AM1.5G. The sphere is far smaller than the wavelength, and a value for a range is a mean over photon energy. The dip is the lowest clear local minimum from 390 to 750 nm, and its place is only rough.", "These are the figures of the magnetic order that is given, and can change much with that order. The plasma energy and colour can be far off if the moments are false.", "The lowest plasmon is taken as the first energy at which ε₁ rises through zero with an ε₂ under 2, or under 5 if that zero is sharp. The strongest peak of energy loss can lie far higher. Over 8 eV ε₁ often grazes zero, so the plasmon can be many eV wide, and another zero could have counted. Its energy hasn't been tested against measurement.", "The remaining notes are on the crystal's structure and ground state.", "Without a U, r²SCAN can turn an insulating oxide or halide with moments into a metal.", "r²SCAN can give a metal moments that are too large, or that the real one lacks, and can choose the wrong order."], "caution": "The crystal's structure or ground state is in some doubt; see the notes after the results.", "values": {"unscreened_plasma_energy_of_free_electrons_eV": 2.27, "lowest_plasmon_eV": 8.93, "interband_onset_eV": null, "reflectance_percent": {"450 nm": 28, "550 nm": 20, "633 nm": 13, "650 nm": 13}, "permittivity_at_633_nm": {"ε1": 3.8, "ε2": 1.8}, "dip_in_reflectance": {"wavelength_nm": 650, "reflectance_percent": 13}, "interband_ε2": {"0.5 eV": 5.9, "0.75 eV": 9.5, "1 eV": 10, "1.25 eV": 8.3, "1.5 eV": 7.1, "2 eV": 1.6, "3 eV": 4.6, "5 eV": 11}, "colour_CIELAB": {"L*": 51, "a*": -4, "b*": -14, "C*": 15}, "sunlight_absorbed_by_an_opaque_piece_percent": 70, "daylight_through_a_10_nm_film_percent": 77, "absorption_of_a_small_sphere_in_water_um2_per_um3": {"400 to 700 nm": 6.1, "700 to 1350 nm": 13}, "mean_interband_ε2_from_800_to_2500_nm": 8.3}, "structure": {"origin_choice": 2, "cell": {"a": 10.274}, "sites": [["Bi", "16c", 0, 0, 0], ["Rh", "16d", 0.5, 0.5, 0.5], ["O", "8a", 0.125, 0.125, 0.125], ["O", "48f", 0.4187, 0.125, 0.125]], "relaxed_in": "r²SCAN", "starting_structure": "a calculated one from the Materials Project"}, "ground_state": {"method": "r²SCAN", "program": "dft", "energy_above_hull_meV_per_atom": 0, "magnetic_order": "ferromagnetic", "kind_of_order_is_decided_in_this_method": false}, "notes_on_the_results": {"notes": ["The mean ε₁ first rises through zero at 0.67 eV, but with an ε₂ of 6.9 that is too damped to count as a plasmon. The lowest zero that is sharp, or has little loss, is the plasmon at 8.93 eV.", "Up to 8 eV, the mean ε₂ of the transitions between bands has local peaks of 12 at 0.9 eV, 8.7 at 3.4 eV and 11 at 5.1 eV. It is already over 1 at 0.3 eV, the lowest energy that is looked at, so no onset is given. A clear window, in which it stays under 1 just above the plasmon, is looked for only where the plasmon lies under 5 eV.", "Between 0.5 and 5 eV, a small sphere of it in water absorbs with its most prominent peak at 1.66 eV, where its cross-section for each volume is 19 μm² per μm³ and ε is 1.2 + 4.9i. By 5 eV that cross-section has risen further, to 31. The sphere's plasmon needs ε₁ near −3.5 and a small ε₂.", "The remaining notes are on the crystal's structure and ground state.", "The magnetic order is undecided, since the lowest states are too close to rank with confidence."]}, "run_times": {"this_property": ["r²SCAN single point with independent-particle optics (22 atoms, 7×7×7 k-mesh, 215 bands, k·p interpolation between the k-points, spin-polarised): 41 s on 16 vCPUs (AMD EPYC)."]}}